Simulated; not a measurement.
{"formula": "MgHgSn2P4", "space_group": "I-4", "property": "point defect", "of": {"defect": "V on Sn's site", "site": ["Sn", "2d", 0, 0.5, 0.75]}, "method": {"name": "HSE06 supercell at one k-point, with the atoms held where r²SCAN+rVV10 left them after a search in PBEsol, and corrected for its size", "program": "VASP 6.6.1, with our DFT code for the band gap and the permittivities, and pydefect 0.10.1 for the correction", "known_error": "Twelve levels of V to Ni in five semiconductors, none an oxide or halide, lay 0.2 eV too near the valence band on average and up to 0.75."}, "notes": ["Charges from +1 to −3 were calculated, in a supercell of 48 atoms whose images lie 10.9 Å apart. There, at one mean-value k-point, away from Γ, VASP relaxed 27 defect structures with PBEsol, and then, with r²SCAN+rVV10, the best at each charge that the defect held. A relaxation stops, often at its first step in the second functional, once it is predicted to gain under 4 meV more in the first or 8 meV in the second, and that gain is counted. One that runs out of steps may have up to 50 meV left. The size correction (after Kumagai and Oba) uses a static permittivity of 13.6 to 13.9 by axis. Of two sites it is on the one that is lowest at a charge of +1, by 0.05 eV in PBEsol. Its other charges were started only there, and on another site its levels may differ.", "Where V has a partly filled d or f shell, its levels are less sure, since its structures and spins come from semilocal functionals, and a hybrid too can misplace such a shell.", "Only the nearest neighbours are listed, so longer bonds may be left out.", "The remaining notes are on the crystal's structure and ground state.", "Without spin–orbit coupling, a narrow gap in r²SCAN+rVV10 of a compound of Sb, Te, Hg or Tl can be too wide as well as too narrow."], "values": {"host_band_gap_eV": 1.35, "stable_charges": [0, -1], "transition_levels": [{"charges": "0/-1", "above_valence_band_eV": 0.5, "below_conduction_band_eV": 0.84}]}, "structure": {"cell": {"a": 5.889, "c": 11.505}, "sites": [["Mg", "2a", 0, 0, 0], ["Hg", "2c", 0, 0.5, 0.25], ["Sn", "2b", 0, 0, 0.5], ["Sn", "2d", 0, 0.5, 0.75], ["P", "8g", 0.2457, 0.2527, 0.6237]], "relaxed_in": "r²SCAN+rVV10", "starting_structure": "a calculated one from the Open Quantum Materials Database"}, "ground_state": {"method": "r²SCAN+rVV10", "program": "our DFT code", "energy_above_hull_meV_per_atom": 43, "magnetic_order": "none"}, "notes_on_the_results": {"notes": ["VASP then ran HSE06 on three of the defect's structures and on the perfect cell, with the atoms held. Those are the states that were stable in r²SCAN or might become so, with any other spin that lay lowest in PBEsol but that neither of the two could hold, and the hybrid hasn't tested any other charge. The valence-band top is the perfect cell's highest level, moved by r²SCAN's step from its k-point to the true top, and the gap of 1.3 eV is HSE06's by our DFT code. These values leave out spin–orbit coupling, which narrows the ground state's gap by 0.02 eV.", "As the Fermi level rises through the gap, the defect's charge goes from 0 to −1. (0/−1) lies 0.50 eV above the valence-band top and 0.84 eV below the conduction-band bottom. No positive state was found to be stable in the gap (though the crossing (+1/0) lies only 0.01 eV inside the valence band).", "Counting from the valence-band top, the study from r²SCAN+rVV10's energies, in the same gap, has (+1/0) at 0.29 eV; (0/−1) at 0.75 eV.", "At a charge of 0, with one unpaired electron and 80% of the atoms' spin on one V, it has 4 P at 2.32 Å, where Sn had 4 P at 2.51 Å. At a charge of −1, with two unpaired electrons and 88% of the atoms' spin on one V, it has 4 P at 2.36 Å, where Sn had 4 P at 2.51 Å."]}, "run_times": {"this_property": ["Our DFT code, r²SCAN single point, 2 runs (8 atoms): 6 s (4×4×4 k-mesh) and 10 s (200 k-points) on 4 vCPUs (AMD EPYC).", "Our DFT code, r²SCAN single point with band energies, 2 runs (8 atoms, 4×4×4 k-mesh): 6 s (bands at 18 k-points) and 11 s (bands at 62 k-points) on 4 vCPUs (AMD EPYC).", "Our DFT code, HSE06 single point with band energies (8 atoms, 75 k-points, bands at 2 k-points): 27 s on 16 vCPUs (AMD EPYC 9R45).", "Our DFT code, r²SCAN single point with band energies (8 atoms, 5×5×5 k-mesh, bands at 4 k-points): 28 s on 4 vCPUs (AMD EPYC 7R43).", "Our DFT code, r²SCAN DFPT Γ-point phonons, permittivity and Born charges with their ground state (8 atoms, 128 k-points, 9×9×9 k-mesh for the density and further k-points of its own for the field's response): 85 s on 16 vCPUs (Intel Xeon).", "pydefect, finite-size charge corrections, 33 runs: 2 to 3 s each on 4 vCPUs (AMD EPYC), summing to 73 s.", "Its runs, timed or not, include those on the perfect crystal, and the semilocal search for the defect's structures."]}}